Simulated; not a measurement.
{"formula": "Ti6PdAu", "space_group": "Pm-3", "property": "orbital make-up of the electronic states", "method": {"name": "r²SCAN, with Löwdin's projections of the states", "program": "our DFT code", "known_error": "In our tests on 61 crystals, our DFT code and VASP agreed within 0.05 eV on a centre and 1 point on a share nine times in ten, but another choice of orbitals often changes a share by 10 to 60% of itself, and typically moves a centre by 0.1 eV, or by 0.3 for an early metal's d and 0.7 for a metal's p."}, "notes": ["Our DFT code projects the states on free atoms' orbitals, made orthogonal by Löwdin's method, and our own script averages over energy, so counts and shares are approximate.", "A shell's centre is the mean energy of the middle 80% of its filled states, over all its element's atoms, and its marks are the means around their 10% and 90% points. Its count includes its share of the bonds, so a formally empty shell has one too.", "Energies are from the Fermi level, and states are counted down to −12 eV, or −17 for Ti 3d. A shell may have gaps between its marks, so its centre is a mean and needn't be a level. Weight in a distant band can pull a mark far out, and the centre too.", "Densities of states are of both spins, and are converged to about 5%, except beside narrow peaks and in dips. Those at the Fermi level are averaged over about 0.1 eV, so beside a steep edge they take in its tail.", "The rest of the states lies in shells that aren't named, such as most elements' outer s, or in no orbital, as between the atoms. Most metals' empty p shells aren't projected on, so their neighbours' counts and shares take in part of that weight.", "These states are calculated without spin–orbit coupling, which would split Au 5d."], "caution": "The crystal's structure or ground state is in some doubt; see the notes after the results.", "structure": {"cell": {"a": 5.071}, "sites": [["Ti", "6f", 0.2511, 0, 0.5], ["Pd", "1a", 0, 0, 0], ["Au", "1b", 0.5, 0.5, 0.5]], "relaxed_in": "r²SCAN", "starting_structure": "a calculated one from the Open Quantum Materials Database"}, "values": {"filled_shells": {"Ti 3d": {"electrons_per_atom": 3.0, "centre_eV": -1.21, "lower_mark_eV": -4.0, "upper_mark_eV": -0.3}, "Pd 4d": {"electrons_per_atom": 9.1, "centre_eV": -3.86, "lower_mark_eV": -4.2, "upper_mark_eV": -2.9}, "Au 5d": {"electrons_per_atom": 9.4, "centre_eV": -5.68, "lower_mark_eV": -5.8, "upper_mark_eV": -5.0}}, "states_at_the_fermi_level_per_eV_per_atom": 0.8, "mean_states_per_eV_per_atom_in_ranges_from_the_fermi_level": {"−1.5 to 0 eV": 1.34, "−0.3 to 0 eV": 0.97, "0 to 0.3 eV": 0.89, "0 to 1.5 eV": 1.15}, "shares_at_the_fermi_level_percent": {"Ti 3d": 84, "Pd 4d": 3, "Au 5d": 1, "the rest": 12}, "states_at_the_fermi_level_per_eV_per_atom_of_its_element": {"Ti 3d": 0.9, "Pd 4d": 0.16, "Au 5d": 0.074}}, "ground_state": {"method": "r²SCAN", "program": "our DFT code", "energy_above_hull_meV_per_atom": 1, "magnetic_order": "antiferromagnetic"}, "notes_on_the_results": {"notes": ["Within 1.5 eV of the Fermi level the density of states, per eV and atom and averaged over about 0.1 eV, is highest (2.08) at −0.75 eV. It stays above half of that from −1.28 to −0.18 eV. Within 1.5 eV of the Fermi level it is lowest (0.67) at the lower end of that range.", "The remaining notes are on the crystal's structure and ground state.", "DFT often gives a metal weak moments that the real one lacks, so this one's may not be real."]}, "run_times": {"this_property": ["Our DFT code, r²SCAN single point with density of states (16 atoms, 6×6×6 k-mesh, 11×11×11 k-mesh for the density of states, spin-polarised): 58 s on 16 vCPUs (AMD EPYC)."]}}